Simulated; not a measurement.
{"formula": "KCeS2", "space_group": "R-3m", "property": "surface energy and band edges", "of": {"face": "(1 0 -1 4)", "termination": "S, with KCe at 0.16 Å beneath it as cut"}, "method": {"name": "r²SCAN+rVV10 on a slab", "program": "dft", "known_error": "Magnets with a gap are untested, and on ten faces of other crystals ionisation energies were on average 0.8 eV too low in r²SCAN and 0.4 eV off in HSE06, and up to 1.7 and 1.1 too low."}, "notes": ["The slab was started in the crystal's magnetic order, and no other was tried at the face.", "Its f electrons can settle in other orbitals than the crystal's, which isn't checked directly. In our tests that moved a metal's surface energy by about 0.1 J/m², and made an oxide's far too high.", "The moments are sizes, for each element's outermost atoms, however deep those lie. Each is within a sphere whose radius is about 0.4 of its atom's shortest bond, so a change in that bond at the face changes the value by that alone.", "The cut breaks 5.4 Ce–S (2.87 Å) and 5.4 K–S (3.22 Å) bonds per nm², for the two new faces together.", "The slab's atoms weren't shaken in DFT, so any distortion that orders the orbitals at the face may have been missed. In our tests with a U on six faces whose ions have a choice of orbitals, shaking lowered two surface energies, by 12 and 23%.", "The slab is bare and stoichiometric. A learned potential (PET-OMat) chose its cut and starting positions, from which r²SCAN+rVV10 relaxed it, with its middle held. A reconstruction may have been missed.", "The remaining notes are on the crystal's structure and ground state.", "r²SCAN leaves the 4f electron of trivalent Ce at the Fermi level, which can make an insulator a metal. A partly filled 4f shell has several states in r²SCAN, and a calculation can end in one that is up to 0.1 eV per atom above the lowest.", "r²SCAN+rVV10 can choose the wrong magnetic order, or give one to a crystal that really has none."], "caution": "Some of these results are doubtful; see the notes after them.", "values": {"surface_energy_J_per_m2": 0.52, "ionisation_energy_eV": 3.09, "electron_affinity_eV": 2.28, "gap_at_face_eV": 0.8, "tensile_surface_stress_averaged_over_directions_N_per_m": 0.5, "outer_atoms_move_out_from_slab_middle_A": {"S": -0.04}, "moment_within_spheres_of_topmost_atoms_μB": {"Ce": 0.99}, "their_moment_within_spheres_in_the_crystal_μB": {"Ce": 0.99}}, "structure": {"cell": {"a": 4.219, "c": 21.747}, "sites": [["K", "3a", 0, 0, 0], ["Ce", "3b", 0, 0, 0.5], ["S", "6c", 0, 0, 0.2368]], "relaxed_in": "r²SCAN+rVV10", "starting_structure": "a calculated one from the Materials Project", "slab": {"atoms": 28, "thickness_A": 21.2, "surface_cell": {"a": 4.22, "b": 8.73, "gamma": 90.0}}}, "ground_state": {"method": "r²SCAN+rVV10", "program": "dft", "energy_above_hull_meV_per_atom": 0, "magnetic_order": "ferromagnetic", "kind_of_order_is_decided_in_this_method": false}, "notes_on_the_results": {"notes": ["Those differ slightly, which adds to the error of any difference between the runs, and can by itself fail a check.", "A thinner slab gives 0.6 J/m² at the end of its relaxation, but 0.53 in its final run, which may be in another state of its spins or orbitals.", "A calculation of the band edges in HSE06 failed.", "The remaining notes are on the crystal's structure and ground state.", "The magnetic order is undecided, since the lowest states are too close to rank with confidence.", "The gap depends on the order: in r²SCAN+rVV10 and on the same k-points, another state, with opposed spins and no net moment, has a gap that is 0.07 eV wider.", "Beside the open 4f shell of trivalent Ce, the gap in r²SCAN+rVV10 usually opens at the 4f levels, and one of this size was typically a third of HSE06's in our tests."]}, "run_times": {"this_property": ["The learned potential PET-OMat, first guess at the structure, which DFT may not use (4 atoms): 7 s on 4 vCPUs (AMD EPYC).", "The learned potential PET-OMat, screening and relaxations of candidate slabs, 3 runs (at most 96 atoms): from 22 s (1 face) to 1.8 min (13 faces) on 16 vCPUs, summing to 2.6 min.", "r²SCAN+rVV10 relaxation in a fixed cell, 4 runs (spin-polarised, cell with vacuum): from 4.6 min (16 atoms, 45 k-points, 4 steps) to 9.0 min (28 atoms, 18 k-points, 4 steps) on 16 vCPUs, summing to 30 min.", "r²SCAN+rVV10 single point, 4 runs (spin-polarised, cell with vacuum): from 3.0 min (20 atoms, 8 k-points) to 11 min (20 atoms, 28 k-points) on 16 vCPUs (AMD EPYC), summing to 27 min.", "r²SCAN+rVV10 single point (4 atoms, 336 k-points, spin-polarised): 28 s on 4 vCPUs (AMD EPYC).", "r²SCAN+rVV10 single point, 5 runs (spin-polarised): from 16 s (8 atoms, 160 k-points) to 1.7 min (48 atoms, 16 k-points, cell with vacuum) on 16 vCPUs (AMD EPYC), summing to 4.2 min.", "r²SCAN+rVV10 single point with band energies (28 atoms, 28 k-points, bands at 26 k-points, spin-polarised, cell with vacuum): 6.2 min on 16 vCPUs (AMD EPYC).", "r²SCAN+rVV10 single point with band energies, 2 runs (4 atoms, bands at 1 k-point, spin-polarised): 18 s (64 k-points) and 22 s (196 k-points) on 4 vCPUs (AMD EPYC).", "HSE06 single point with band energies (4 atoms, 64 k-points, bands at 1 k-point, spin-polarised): 27 s on 16 vCPUs (AMD EPYC).", "HSE06 single point, with its SCF unconverged, 4 runs (spin-polarised, cell with vacuum): from 2.2 min (20 atoms, 8 k-points) to 8.7 min (32 atoms, 6 k-points) on 16 vCPUs (AMD EPYC), summing to 21 min.", "r²SCAN+rVV10 relaxation in a fixed cell, 2 runs (9 k-points, spin-polarised, cell with vacuum, 4 steps): 69 s (32 atoms) and 95 s (48 atoms) on 16 vCPUs (AMD EPYC).", "r²SCAN+rVV10 single point with band energies (48 atoms, 16 k-points, bands at 20 k-points, spin-polarised, cell with vacuum): 2.2 min on 16 vCPUs (AMD EPYC).", "Together these used 26 vCPU-hours.", "These runs were for 3 cuts of its faces together."]}}